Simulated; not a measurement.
{"formula": "CuAuAl2", "space_group": "Pmm2", "property": "optical response and colour of a metal", "method": {"name": "r²SCAN", "program": "dft", "known_error": "In our tests on 21 metals, its reflectance near 633 nm missed the measured one by 4 percentage points in the median, but by 19 to 28 in copper, TiN and AuAl₂, and in an earlier test by 38 in VN."}, "notes": ["The spectrum is that of independent particles, without local fields or spin–orbit coupling. The free electrons' damping isn't calculated, but taken as 0.1 eV. The transitions between bands are smeared by 0.1 eV, and their lifetimes, which would smooth peaks and dips, are left out.", "A reflectance is a flat surface's at normal incidence, and the colour is that of its mirror reflection in daylight. They and ε are means over polarisations. The film is free-standing and has that mean ε, and the sunlight is AM1.5G. The sphere is far smaller than the wavelength, and a value for a range is a mean over photon energy.", "r²SCAN puts the filled d bands of Cu and Au too high, so any transitions from them begin too low, in a true metal by some tenths of an eV.", "The lowest plasmon is taken as the first energy at which ε₁ rises through zero with an ε₂ under 2, or under 5 if that zero is sharp. The strongest peak of energy loss can lie far higher. Over 8 eV ε₁ often grazes zero, so the plasmon can be many eV wide, and another zero could have counted. Its energy hasn't been tested against measurement."], "values": {"unscreened_plasma_energy_of_free_electrons_eV": 6.38, "least_unscreened_plasma_energy_over_polarisations_eV": 5.93, "polarisation_of_plasmon_and_onset": "along b", "lowest_plasmon_eV": 16.47, "interband_onset_eV": null, "reflectance_percent": {"450 nm": 67, "550 nm": 69, "633 nm": 71, "650 nm": 71}, "permittivity_at_633_nm": {"ε1": -16, "ε2": 27}, "interband_ε2": {"0.5 eV": 52, "0.75 eV": 54, "1 eV": 52, "1.25 eV": 56, "1.5 eV": 40, "2 eV": 25, "3 eV": 15, "5 eV": 5.3}, "plasmonic_quality_−ε1/ε2_at_633_nm": 0.6, "colour_CIELAB": {"L*": 87, "a*": 0, "b*": 2, "C*": 2}, "sunlight_absorbed_by_an_opaque_piece_percent": 28, "daylight_through_a_10_nm_film_percent": 16, "width_of_hyperbolic_range_eV": 0.0, "absorption_of_a_small_sphere_in_water_um2_per_um3": {"400 to 700 nm": 11, "700 to 1350 nm": 2.8}, "mean_interband_ε2_from_800_to_2500_nm": 52}, "structure": {"cell": {"a": 3.085, "b": 3.679, "c": 5.242}, "sites": [["Cu", "1a", 0, 0, 0], ["Au", "1d", 0.5, 0.5, 0.294], ["Al", "1a", 0, 0, 0.5158], ["Al", "1d", 0.5, 0.5, 0.8031]], "relaxed_in": "r²SCAN", "starting_structure": "a calculated one from the Alexandria database"}, "ground_state": {"method": "r²SCAN", "program": "dft", "energy_above_hull_meV_per_atom": 135, "magnetic_order": "none"}, "notes_on_the_results": {"notes": ["The free electrons' plasma energy is 6.38 eV (6.3 along a, 6.8 along b and 5.9 along c). The plasmon is given for light polarised along b, where the crystal conducts best. With the transitions between bands, the lowest plasmon lies at 16.47 eV, where that polarisation's ε₁ rises through zero and ε₂, with the free electrons' part, is 0.89.", "Up to 8 eV, the mean ε₂ of the transitions between bands has a local peak of 60 at 0.6 eV. For light polarised along b, the ε₂ of the transitions between bands is already over 1 at 0.3 eV, the lowest energy that is looked at, so no onset is given. A clear window, in which it stays under 1 just above the plasmon, is looked for only where the plasmon lies under 5 eV.", "At 633 nm, by axis, ε is −18 + 25i along a, −24 + 26i along b and −4.8 + 29i along c. Depending on the polarisation, it reflects 73% along a, 77% along b and 62% along c, a contrast of 15 points.", "The absorption of a small sphere of it in water has no strong, clear peak between 0.5 and 5 eV, but rises to 96 μm² per μm³ by 5 eV. The sphere's plasmon needs ε₁ near −3.5 and a small ε₂.", "From 0.94 eV to 1.43 eV, ε₁ is negative for one polarisation and positive for another. But to count as hyperbolic it has to be larger in size than ε₂ in both, and no such range is 0.05 eV wide. Within that stretch it comes nearest at 1.20 eV, where ε is −20 + 64i along a, −21 + 72i along b and 5.0 + 38i along c."]}, "run_times": {"this_property": ["r²SCAN single point with independent-particle optics (4 atoms, 980 k-points, 490-point k-mesh for the optics, 44 bands, k·p interpolation between the k-points): 59 s on 4 vCPUs (Intel Xeon)."]}}